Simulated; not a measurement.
{"formula": "Na3CuF6", "space_group": "P2_1/c", "property": "effective masses", "method": {"name": "r²SCAN without spin–orbit coupling or phonons, as the bare bands' conductivity masses, averaged over each edge's carriers at 300 K", "program": "The DFT code and BoltzTraP2 26.3.1"}, "notes": ["A carrier's mass is the harmonic mean over directions.", "The distance to the next band is the least at one k-point, among the states within 0.1 eV of the edge.", "A density-of-states mass is that of one band with both spins which would hold as many carriers.", "The moments are held in their order, which a real crystal may have lost at 300 K. Another order, even of nearly the same energy, can halve or double a heavy mass.", "Values are capped at 50 mₑ. A heavier mass is only rough, and the interpolation's noise can make it far too light.", "Coordinates of k are in the reciprocal axes of the conventional cell.", "The remaining notes are on the crystal's structure and ground state.", "r²SCAN can choose the wrong magnetic order, or give one to a crystal that really has none."], "caution": "Some of these results are doubtful; see the notes after them.", "structure": {"cell": {"a": 5.402, "b": 5.675, "c": 9.448, "beta": 124.46}, "sites": [["Na", "2a", 0, 0, 0], ["Na", "4e", 0.2251, 0.0639, 0.7453], ["Cu", "2d", 0.5, 0, 0.5], ["F", "4e", 0.1631, 0.1779, 0.4471], ["F", "4e", 0.2611, 0.7234, 0.4288], ["F", "4e", 0.3925, 0.0534, 0.2741]], "relaxed_in": "r²SCAN", "starting_structure": "a calculated one from the Materials Project"}, "values": {"electron_mass_mₑ": 18, "electron_masses_by_direction_mₑ": {"along b": 12, "at 10° from a": 20, "at 10° from the normal to the ab plane": 29}, "electron_density_of_states_mass_mₑ": 12, "effective_density_of_conduction_states_at_300_K_per_cm3": 1e+21, "conduction_bottom_at": "zone-boundary point k = (0.5, 0.5, −0.5)", "distance_to_the_next_conduction_band_of_its_spin_eV": 0.0, "distance_to_the_conduction_bottom_of_the_other_spin_eV": 4.98, "hole_mass_mₑ": "over 50", "hole_masses_by_direction_mₑ": {"along b": 32, "at 11° from the normal to the ab plane": "over 50", "at 11° from a": "over 50"}, "hole_density_of_states_mass_mₑ": 27, "effective_density_of_valence_states_at_300_K_per_cm3": 3.5e+21, "valence_top_at": "Γ", "distance_to_the_next_valence_band_of_its_spin_eV": 0.0, "distance_to_the_valence_top_of_the_other_spin_eV": 0.5}, "ground_state": {"method": "r²SCAN", "program": "dft", "energy_above_hull_meV_per_atom": 0, "magnetic_order": "ferromagnetic", "kind_of_order_is_decided_in_this_method": false}, "notes_on_the_results": {"notes": ["Two bands of one spin meet at the conduction bottom, to within 5 meV.", "Holes, whose edge lies at Γ: 32.4 mₑ along b, 73 at 11° from the normal to the ab plane and 110 at 11° from a, with a harmonic mean of 56. Their density-of-states mass, that of one band with both spins which would hold as many carriers as all their valleys do, is 26.8 mₑ. At the edge's own wavevector, the next band of its spin lies 0.02 eV lower. Among the states within 0.1 eV of the edge, that vertical distance falls to zero. The other spin's edge lies about 0.50 eV lower.", "The gap of these bands, 2.22 eV, is well under HSE06's, 4.26, but HSE06 can overstate the gaps of such compounds, so either may be the nearer.", "The remaining notes are on the crystal's structure and ground state.", "The magnetic order is undecided, since the lowest states are too close to rank with confidence.", "The gap depends on the order: in r²SCAN and on the same k-points, another state, with opposed spins and no net moment, has a gap that is 0.07 eV wider.", "Without a U, the gap in r²SCAN of a compound with moments on an open d shell can be several times too narrow."], "on_the_method": {"known_error": "We have no test on magnets or on bands as narrow as its electrons' and holes', whose masses depend strongly on the functional, and whose real carriers often hop as small polarons."}}, "run_times": {"this_property": ["r²SCAN single point with band energies, 5 runs (20 atoms, 192 k-points, spin-polarised): from 26 s (bands at 1 k-point) to 77 s (bands at 320 k-points) on 16 vCPUs (Intel Xeon), summing to 4.2 min.", "BoltzTraP2, band interpolation and Boltzmann transport (20 atoms, 9 bands, 167 irreducible k-points): 7 s on 4 vCPUs (AMD EPYC).", "Together these used 67 vCPU-minutes."]}}